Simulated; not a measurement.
{"formula": "Sr2Pd4GeSi3", "space_group": "P-4m2", "property": "plasma frequency and Fermi velocity", "method": {"name": "r²SCAN", "program": "The DFT code and BoltzTraP2 26.3.1", "known_error": "In our tests on 28 metals, its plasma frequencies missed the measured ones by 13% in the median and were mostly too high, most of all in the magnets Fe and FeSn, at 1.7 and 2.6 times the measured."}, "notes": ["BoltzTraP2 interpolated the bands from 276 irreducible k-points. The sums over the Fermi surface are at 300 K, without spin–orbit coupling. The plasma frequency is Drude's, unscreened. All electrons are taken to have one mean free path λ, which isn't calculated. Correlations that make electrons heavier are left out."], "values": {"plasma_frequency_eV": 5.09, "rms_fermi_velocity_1e5_m_per_s": 6.53, "resistivity_times_mean_free_path_1e-16_ohm_m2": 12.7, "lowest_plasma_frequency_eV": 3.16, "highest_plasma_frequency_eV": 5.82, "resistivity_times_mean_free_path_along_best_axis_1e-16_ohm_m2": 9.54, "resistivity_times_mean_free_path_along_worst_axis_1e-16_ohm_m2": 36.5}, "structure": {"cell": {"a": 4.329, "c": 10.041}, "sites": [["Sr", "2g", 0, 0.5, 0.2532], ["Pd", "1a", 0, 0, 0], ["Pd", "1b", 0.5, 0.5, 0], ["Pd", "2g", 0, 0.5, 0.63], ["Ge", "1c", 0.5, 0.5, 0.5], ["Si", "1d", 0, 0, 0.5], ["Si", "2g", 0, 0.5, 0.8802]], "relaxed_in": "r²SCAN", "starting_structure": "a calculated one from the Alexandria database"}, "ground_state": {"method": "r²SCAN", "program": "dft", "energy_above_hull_meV_per_atom": 35, "magnetic_order": "none"}, "notes_on_the_results": {"notes": ["The plasma frequency is 5.82 eV in the ab plane and 3.16 along c, with a root mean square of 5.09. On their own k-mesh, these sums have 0.44 states per eV and atom at the Fermi level.", "The resistivity times λ is 9.54 × 10⁻¹⁶ Ω m² in the ab plane and 36.5 along c, with a harmonic mean of 12.7."]}, "run_times": {"this_property": ["r²SCAN single point with band energies (10 atoms, 256 k-points, bands at 50 k-points): 26 s on 4 vCPUs (AMD EPYC).", "r²SCAN single point with band energies, 4 runs (10 atoms, 256 k-points): from 15 s (bands at 276 k-points) to 31 s (bands at 320 k-points) on 16 vCPUs (AMD EPYC), summing to 90 s.", "BoltzTraP2, band interpolation and Boltzmann transport, 3 runs (10 atoms): from 6 s (8 bands, 50 irreducible k-points) to 11 s (7 bands, 276 irreducible k-points) on 4 vCPUs (AMD EPYC), summing to 26 s.", "Together these used 27 vCPU-minutes."]}}